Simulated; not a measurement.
{"formula": "CaScSe2", "space_group": "P4/nmm", "property": "optical response and colour of a metal", "method": {"name": "r²SCAN", "program": "dft", "known_error": "In our tests on 21 metals, its reflectance near 633 nm missed the measured one by 4 percentage points in the median, but by 19 to 28 in copper, TiN and AuAl₂, and in an earlier test by 38 in VN."}, "notes": ["The spectrum is that of independent particles, without local fields or spin–orbit coupling. The free electrons' damping isn't calculated, but taken as 0.1 eV. The transitions between bands are smeared by 0.1 eV, and their lifetimes, which would smooth peaks and dips, are left out.", "A reflectance is a flat surface's at normal incidence, and the colour is that of its mirror reflection in daylight. They and ε are means over polarisations. The film is free-standing and has that mean ε, and the sunlight is AM1.5G. The sphere is far smaller than the wavelength, and a value for a range is a mean over photon energy. The dip is the lowest clear local minimum from 390 to 750 nm, and its place is only rough.", "The lowest plasmon is taken as the first energy at which ε₁ rises through zero with an ε₂ under 2, or under 5 if that zero is sharp. The strongest peak of energy loss can lie far higher."], "values": {"unscreened_plasma_energy_of_free_electrons_eV": 3.2, "least_unscreened_plasma_energy_over_polarisations_eV": 0.81, "polarisation_of_plasmon_and_onset": "across c", "lowest_plasmon_eV": 1.69, "interband_onset_eV": null, "width_of_clear_window_above_plasmon_eV": 0.0, "reflectance_percent": {"450 nm": 13, "550 nm": 9, "633 nm": 7, "650 nm": 10}, "permittivity_at_633_nm": {"ε1": 1.3, "ε2": 1.2}, "dip_in_reflectance": {"wavelength_nm": 610, "reflectance_percent": 6}, "interband_ε2": {"0.5 eV": 3.2, "0.75 eV": 2.5, "1 eV": 20, "1.25 eV": 5.9, "1.5 eV": 2.8, "2 eV": 1.0, "3 eV": 0.87, "5 eV": 7.7}, "colour_CIELAB": {"L*": 36, "a*": -1, "b*": -12, "C*": 12}, "sunlight_absorbed_by_an_opaque_piece_percent": 61, "daylight_through_a_10_nm_film_percent": 87, "width_of_hyperbolic_range_eV": 0.59, "absorption_of_a_small_sphere_in_water_um2_per_um3": {"400 to 700 nm": 7.0, "700 to 1350 nm": 27}, "mean_interband_ε2_from_800_to_2500_nm": 7.4}, "structure": {"origin_choice": 2, "cell": {"a": 4.016, "c": 11.398}, "sites": [["Ca", "2c", 0.25, 0.25, 0.1285], ["Sc", "2c", 0.25, 0.25, 0.6165], ["Se", "2c", 0.25, 0.25, 0.3808], ["Se", "2c", 0.25, 0.25, 0.8652]], "relaxed_in": "r²SCAN", "starting_structure": "a calculated one from the Open Quantum Materials Database"}, "ground_state": {"method": "r²SCAN", "program": "dft", "energy_above_hull_meV_per_atom": 66, "magnetic_order": "none"}, "notes_on_the_results": {"notes": ["The free electrons' plasma energy is 3.20 eV (3.9 across c and 0.8 along c). The plasmon is given for light polarised across c, where the crystal conducts best. With the transitions between bands, the lowest plasmon lies at 1.69 eV, where that polarisation's ε₁ rises through zero and ε₂, with the free electrons' part, is 1.3. By axis, the lowest plasmons are: 1.69 eV across c and none under 8 eV (a zero at 0.14 eV is too damped) along c.", "Up to 8 eV, the mean ε₂ of the transitions between bands has local peaks of 20 at 1.0 eV and 7.7 at 5.0 eV. For light polarised across c, the ε₂ of the transitions between bands is already over 1 at 0.3 eV, the lowest energy that is looked at, so no onset is given. But it falls under 1 higher up. Counting only energies below 5 eV, it stays there longest from 1.73 eV, and that stretch ends at 3.06 eV. It is over 1 at the plasmon, so no clear window, in which it would stay under 1, opens there.", "At 633 nm, by axis, ε is 1.6 + 0.84i across c and 0.51 + 2.0i along c. Depending on the polarisation, it reflects 4% across c and 15% along c, a contrast of 11 points.", "Between 0.5 and 5 eV, a small sphere of it in water absorbs with its most prominent peak at 1.34 eV, where its cross-section for each volume is 57 μm² per μm³ and ε is −3.3 + 1.8i for the polarisation that absorbs most. The sphere's plasmon needs ε₁ near −3.5 and a small ε₂.", "From 0.3 eV, the lowest energy that is looked at, to 0.89 eV the crystal is hyperbolic: ε₁ is negative for one polarisation and positive for another, and in both larger in size than ε₂. The loss matters least at 0.78 eV, where ε is −22 + 4.5i across c and 42 + 8.7i along c. Its upper end is set by the positive ε₁, and just beyond it ε is 43 + 47i along c."]}, "run_times": {"this_property": ["r²SCAN single point with independent-particle optics (8 atoms, 324 k-points, 162-point k-mesh for the optics, 126 bands, k·p interpolation between the k-points): 2.2 min on 4 vCPUs (Intel Xeon)."]}}